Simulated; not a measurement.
{"defect": "a dangling bond on Si, backed by three N", "passivant": "O", "place": "1.0 Å into the amorphous Si₃N₄ from interface 2, the N face, (000-1), of Al₀.₂₅Ga₀.₇₅N under Si₃N₄", "stack": "Si₃N₄ on the polar faces of Al₀.₂₅Ga₀.₇₅N", "series": ["one dangling bond's passivants (at H168, a dangling bond on Si, backed by three N) in a stack of Si₃N₄ on the polar faces of Al₀.₂₅Ga₀.₇₅N, by the passivant", "O on the dangling bonds in a stack of Si₃N₄ on the polar faces of Al₀.₂₅Ga₀.₇₅N", "O, at the dangling bond that H168 leaves in a stack of Si₃N₄ on the polar faces of Al₀.₂₅Ga₀.₇₅N, and in stacks of the same bonding, by the channel's share of Al"], "model": "The clean cell has 292 atoms and is 11.5 × 11.5 Å in the plane. It repeats 12 Å of Al₀.₂₅Ga₀.₇₅N and 11 Å of amorphous Si₃N₄, with no vacuum. In the plane the Al₀.₂₅Ga₀.₇₅N has r²SCAN's lattice constant of GaN (a = 3.184 Å). About a quarter of each plane's cations are Al, at random, but its band edges are an ordered alloy's. The film is one small network of about 3.0 g/cm³, which stands in for the glass. 10% of its atoms are H, which its band edges and permittivity leave out. Interface 1 has ten Ga–N and three Al–N bonds to the film. Interface 2 has seven N–Si bonds to the film, with three threefold N atoms left unbonded to it. Both faces' bonding was chosen by counting electrons, to fill every bond and to offset the crystal's polarisation. In r²SCAN the highest filled level, which lies mostly on N in the film, is 0.5 eV over the channel's valence edge. The cell has one twofold N atom, five fourfold N atoms and one fivefold Si atom. The cell has the bonds of a model of Si₃N₄ on the polar faces of GaN. That is one of 48 networks that were annealed by switching bonds under a model of springs, with 21 H atoms on chosen sorts of site. The learned potential PET-MAD relaxed the lowest, and r²SCAN chose among eight for a low energy, a clean gap, a small field in the channel and a usual density. The cell was aged until 47 anneals and pushes with PET-MAD proposed nothing that r²SCAN put 0.01 eV lower. r²SCAN then relaxed its atoms and its period. A real interface has many local structures, and this is only one.", "method": "Plane-wave PAW DFT in our DFT code, with waves that fade out about a cutoff of 510 eV and end at 561, the one k-point (¼, ¼, ¼) and 0.01 eV of Gaussian smearing. The meta-GGA r²SCAN and the screened hybrid HSE06 each relaxed all the atoms, at a fixed lattice. The learned potential PET-MAD, which knows no charge, relaxed 12 starts of the bare defect and 82 with the passivant, and proposed their forms. Rough neutral single points, and then the relaxed states' orbitals, suggested which charges could be stable with the Fermi level between about 0.0 and 5.0 eV on HSE06's scale below. No charge past ±4 was tried, nor past ±2 in a cell that differs from the clean one only by an O atom or an added H. r²SCAN relaxed the likeliest forms, and any that were built by rule, with the charge +1, 0 or −1 when bare and +2, +1, 0 or −1 with the passivant. In each charge that the passivated one held, it also relaxed any new form among the lowest two that another learned potential found from those forms and 32 or more distortions. For the passivated defect that search had two rounds, whose starts and forms are counted together, repeats included. The second had more and other distortions, and handed up to twice as many forms to r²SCAN. HSE06 relaxed the lowest of them, and further starts. Each charge's lowest state was then solved again with a free spin and a search for lower electronic states. A charge counts only if it stays at the defect, and its periodic images are removed by this study's own solution of Komsa and Pasquarello's model for layered dielectrics. The single points are only of the charges that HSE06 holds. So small a cell can't show a shallow level. A layer's band edges are calculated apart, in the same functional on a k-mesh, and lined up by the potential at its inner atoms. They are the bulk material's, and lack a thin layer's confinement, though a monolayer's are those of the lone sheet. A crystal's have r²SCAN's shift from spin–orbit coupling, which nothing else has, and a glass's lie in the tails of its bands. No energy has vibrations or temperature.", "known_errors": "Against 10 measured activation energies of H₂'s reaction with dangling bonds and of the H's loss, with zero-point terms, HSE06 was 0.35 eV off on average (16% of their size). That missed our marks, but beat predicting no change between like cases. The others' mean misses were: HISS 0.36 eV (17%), r²SCAN 0.39 eV (18%). At the Si and Ge of a channel, its barriers counted from H₂ in the gas were on average 0.33 eV too low (21%), and its energies to free an H atom 0.48 eV too high (18%). Some of the measured barriers count from H₂ dissolved in the oxide, which could move that first error by 0.1 eV (6%) either way. Those are all in Si, SiGe, SiC or SiO₂, and no other material's, passivant's or step's energy was checked. r²SCAN's anharmonic X–H stretches were on average 2.6% from 12 measured ones, some of them on free surfaces. That failed our check, as it did no better between like cases than predicting no change. Against 10 measured levels of dangling bonds at Si and SiC under SiO₂, HSE06 was 0.58 eV off on average (28% of the gap). That failed our check, as it did no better between like cases than predicting no change. On Si its +1/0 levels were on average 0.31 eV too low (28%), and its 0/−1 levels 0.13 eV too high (12%). On SiC those of a C adatom over a second-layer C, which may not be the measured centre, were 2.01 eV too high (62%). On the hollow site, which was tried afterwards, its +1/0 level was 0.43 eV too low (13%), and its 0/−1 level 0.92 eV too high (28%). Against 46 measured levels of main-group defects in bulk crystals, placed in the middle of such stacks' channels, HSE06 gave a value for 43, and was 0.13 eV off on average (7% of the gap). That missed our marks, but beat predicting no change between like cases. Against 24 measured levels of transition metals placed likewise, HSE06 was 0.18 eV off on average (13% of the gap). That passed our check. Against 9 measured levels in insulators, which are less surely assigned, HSE06 gave a value for 7, and was 0.54 eV off on average (8% of the insulator's calculated gap), mostly too low. That missed our marks, but beat predicting no change between like cases. Against 36 measured valence offsets at insulators, HSE06 was 0.73 eV off on average (36% of their size), mostly too low. That missed our marks, but beat predicting no change between like cases. HSE06's isotropic hyperfine couplings were a median of 22% from 9 measured ones. That missed our marks, but beat predicting no change between like cases. This stack's HSE06 barrier for holes from Al₀.₂₅Ga₀.₇₅N into amorphous Si₃N₄, at its (0001) face, is 0.83 eV (19% of the latter layer's calculated gap) under one laboratory's measurement. This stack's HSE06 barrier for electrons from Al₀.₂₅Ga₀.₇₅N into amorphous Si₃N₄, at its (0001) face, is 0.70 eV (94%) over one laboratory's measurement. At the nitride's K centre (a dangling bond on Si with three N behind it), HSE06 had the neutral's spin on that Si, as measured, at 6 of 6 sites, and the measured negative U at 2 of 6 sites (with no value at 1). The mean of its two levels was 1.22 eV too low (27% of the gap). This is no independent check. A 4×4 k-mesh moved r²SCAN's formation energies of seven defects by up to 0.03 eV (about 1%) in a stack on Si that is 12 Å wide, and a Si vacancy's by 0.18 eV (about 5%) in one of 11 Å. The search for forms had one round unless the method says two, and it can miss a lower one, above all in a glass. After one round, a harder search put some charge over 0.1 eV lower in r²SCAN in 18 of 70 random defects, by 0.55 eV on average (19% of those formation energies) and up to 1.3. After two, a third round did so in 8 of 50 others, by 0.47 eV on average (23% of those formation energies) and up to 1.0. A state with fewer than two unpaired electrons had our DFT code's light search for lower electronic states, and its standard one lowered none of 180 such states. In 139 defects, VASP's r²SCAN levels on the same structures differed by 0.02 eV on average (0.8% of the first layer's HSE06 gap). In 73 cases drawn at random, a wider search from another seed found a passivated form over 0.1 eV lower in r²SCAN for 21, by up to 3.44 eV (74% of its binding energy). In 69 cases, VASP's r²SCAN binding energy on the same structures differed by 0.03 eV on average (0.5%).", "notes": ["The stack was built round an H atom at this site, so a larger passivant may have less room than one that was there as the insulator grew.", "In each charge the search preferred forms in which the passivant stays as a cap on that atom. One with other bonds can be lower.", "In HSE06 the passivant isn't only a cap, as it also bonds to other atoms: in charge +1 and −1, Si227; in charge 0, Al23. Such a charge's energies aren't those of one bond.", "In HSE06 the valence band of amorphous Si₃N₄ reaches into the gap of Al₀.₂₅Ga₀.₇₅N, to 0.53 eV, so a level or a Fermi level under that lies in that band.", "With the passivant: In HSE06's charge +1 the defect's rebonding has left Si222 short of a bond, about 4 Å away and 3.1 Å into the amorphous Si₃N₄ from interface 2, the N face, (000-1), of Al₀.₂₅Ga₀.₇₅N under Si₃N₄. A carrier on such an atom counts as staying at the defect, but the place given and the model of the images don't follow it there. "], "conventions": "Edges, levels and orbitals count from each functional's own valence edge of Al₀.₂₅Ga₀.₇₅N, where that layer comes nearest to the bare defect. A built-in field makes that edge vary with depth, which moves any energy that changes the charge. A binding energy is what it takes to remove the passivant, and a reaction energy is negative where passivation gives energy off. An energy at an edge or at mid-gap has the Fermi level there in Al₀.₂₅Ga₀.₇₅N, and each defect in its lowest held charge. Atoms keep their numbers in the clean stack, added ones follow those, and z runs across the layers. Each near atom is at its periodic image nearest the defect, so a bond may cross the cell's edge. An IAO charge is an atom's charge in our DFT code's intrinsic atomic orbitals.", "band_edges_eV": {"HSE06": {"Al₀.₂₅Ga₀.₇₅N": {"valence": 0.0, "conduction": 3.72}, "amorphous Si₃N₄": {"valence": 0.53, "conduction": 4.98}}, "HISS": {"Al₀.₂₅Ga₀.₇₅N": {"valence": 0.0, "conduction": 4.6}, "amorphous Si₃N₄": {"valence": 0.49, "conduction": 5.76}}, "TASK": {"Al₀.₂₅Ga₀.₇₅N": {"valence": 0.0, "conduction": 3.68}, "amorphous Si₃N₄": {"valence": 0.62, "conduction": 5.13}}, "r²SCAN": {"Al₀.₂₅Ga₀.₇₅N": {"valence": 0.0, "conduction": 2.9}, "amorphous Si₃N₄": {"valence": 0.61, "conduction": 4.17}}, "G₀W₀ from HSE06, in the bulk crystal, on HSE06's scale, with no like correction to the defect's levels": {"known_error": "G₀W₀'s edges aren't shown to be better than the hybrids'. It has no vertex terms or vibrations, its gap of Si is 1.41 eV, or 26% over the 1.12 measured at room temperature, and a start from r²SCAN made seven crystals' gaps 6 to 15% narrower.", "Al₀.₂₅Ga₀.₇₅N": {"valence": -0.83, "conduction": 3.66}}}, "binding_energy_eV": {"against a free O atom": {"with both in charge +1": {"HSE06": 5.3, "HISS": 5.48, "r²SCAN": 5.48}, "with both in charge 0": {"HSE06": 5.46, "HISS": 5.55, "r²SCAN": 5.81}, "with both in charge −1": {"HSE06": 7.81, "HISS": 8.03, "r²SCAN": 8.12}, "at the valence edge": {"HSE06": 5.3, "HISS": 5.48, "r²SCAN": 5.48}, "at mid-gap": {"HSE06": 5.3, "HISS": 5.48, "r²SCAN": 5.55}, "at the conduction edge": {"HSE06": 7.81, "HISS": 8.03, "r²SCAN": 8.09}}}, "reaction_energy_at_mid-gap_eV": {"exchanging atoms with O₂ molecules": {"HSE06": -2.59, "HISS": -2.95, "r²SCAN": -2.73}, "from H₂O, giving off H₂": {"HSE06": 0.03, "HISS": -0.19, "r²SCAN": -0.24}}, "effect on the gap of Al₀.₂₅Ga₀.₇₅N": {"bare, it has a deep level in the gap; with the passivant, it has a deep level in the gap": ["HSE06", "HISS", "TASK", "r²SCAN"]}, "lowest_held_charges_as_the_Fermi_level_rises_through_that_gap": {"bare": {"HSE06": ["+1", "0", "−1"], "HISS": ["+1", "0", "−1"], "TASK": ["+1", "0", "−1"], "r²SCAN": ["+1", "0"]}, "passivated": {"HSE06": ["+1", "−1"], "HISS": ["+1", "−1"], "TASK": ["+1", "−1"], "r²SCAN": ["+1", "−1"]}}, "charge_transition_levels_eV": {"bare": {"+1/0": {"HSE06": 3.23, "HISS": 3.58, "TASK": 2.84, "r²SCAN": 2.54}, "0/−1": {"HSE06": 3.44, "HISS": 4.03, "TASK": 3.32, "r²SCAN": 2.93}}, "passivated": {"+1/0, which are never the lowest together in HSE06": {"HSE06": 3.08, "HISS": 3.51, "TASK": 2.23, "r²SCAN": 2.21}, "+1/−1": {"HSE06": 2.08, "HISS": 2.53, "TASK": 1.4, "r²SCAN": 1.41}, "0/−1, which are never the lowest together in HSE06": {"HSE06": 1.09, "HISS": 1.55, "TASK": 0.58, "r²SCAN": 0.62}}}, "agreement_of_the_functionals": {"spread_of_the_binding_energy_at_mid-gap": "0.25 eV, or 5% of HSE06's binding energy", "all_give_the_reaction_with_the_elements_one_sign": true}, "bare_at_mid-gap_in_HSE06": [{"charge": "+1", "net_spin_moment_mu_B": 0, "atoms": [{"atom": "Si167", "bonds_angstrom": {"N259": 1.722, "N248": 1.753, "N8": 1.784, "N7": 1.938}, "bond_angles_degrees": [94.6, 105.6, 111.0, 113.3, 114.6, 116.6], "iao_charge": 1.46, "iao_charge_in_the_clean_stack": 1.28}], "new_bonds_angstrom": {"N7–Si167": 1.94}, "largest_move_of_a_host_atom_angstrom": {"within 5 Å": 1.27, "beyond": 0.14}, "included_correction_for_periodic_images_eV": 0.1}], "passivated_in_HSE06": [{"charge": "+1", "net_spin_moment_mu_B": 0, "atoms": [{"atom": "O293", "bonds_angstrom": {"Si227": 1.687, "Si167": 1.695}, "bond_angles_degrees": [113.9], "iao_charge": -0.89}, {"atom": "Si167", "bonds_angstrom": {"O293": 1.695, "N259": 1.739, "N8": 1.749, "N248": 1.822}, "bond_angles_degrees": [102.6, 107.8, 108.9, 110.2, 113.2, 113.7], "iao_charge": 1.55, "iao_charge_in_the_clean_stack": 1.28}, {"atom": "Si222", "bonds_angstrom": {"N268": 1.703, "N263": 1.745, "N237": 1.769, "N256": 1.79}, "bond_angles_degrees": [87.4, 90.5, 100.2, 107.1, 118.8, 149.8], "iao_charge": 1.46, "iao_charge_in_the_clean_stack": 1.43}, {"atom": "N271", "bonds_angstrom": {"N239": 1.462, "Si212": 1.755, "Si227": 1.782}, "bond_angles_degrees": [113.9, 118.5, 124.2], "iao_charge": -0.71, "iao_charge_in_the_clean_stack": -1.05}, {"atom": "Si227", "bonds_angstrom": {"O293": 1.687, "N273": 1.736, "N271": 1.782, "N288": 1.821}, "bond_angles_degrees": [96.2, 101.7, 103.9, 115.1, 115.3, 125.0], "iao_charge": 1.55, "iao_charge_in_the_clean_stack": 1.44}, {"atom": "N239", "bonds_angstrom": {"N271": 1.462, "Si213": 1.753, "Si234": 1.781}, "bond_angles_degrees": [102.9, 119.5, 125.7], "iao_charge": -0.7, "iao_charge_in_the_clean_stack": -1.1}], "new_bonds_angstrom": {"Si167–O293": 1.69, "Si227–O293": 1.69, "N239–N271": 1.46}, "broken_bonds_angstrom": {"Si222–N271": 3.41, "Si227–N239": 2.73}, "largest_move_of_a_host_atom_angstrom": {"within 5 Å": 1.27, "beyond": 0.21}, "included_correction_for_periodic_images_eV": 0.1, "near_atoms_angstrom": {"Si167": [0.25, -0.66, -0.03], "O293": [-0.44, 0.69, -0.78], "N8": [0.33, -0.52, 1.71], "N259": [-0.88, -1.93, -0.42], "N248": [1.89, -1.11, -0.7], "Si227": [-1.01, 0.39, -2.34], "H163": [-0.5, 2.41, 0.92], "Al23": [-1.0, 0.65, 2.49], "N273": [0.1, -0.9, -2.7], "Si195": [-0.4, -2.36, -2.0], "N11": [-0.5, 2.42, 1.94], "Ga26": [2.08, -0.05, 2.46], "H174": [2.53, 1.92, 0.94], "N5": [-2.66, 0.16, 2.0], "Si189": [1.73, -1.53, -2.42], "Ga20": [-0.06, -2.41, 2.39], "Si219": [3.5, -1.05, -0.03], "Si188": [-2.07, -3.05, 0.18], "N288": [-2.82, 0.29, -2.5], "N271": [-0.61, 1.64, -3.55], "Si212": [0.94, 2.46, -3.43], "N237": [0.97, 4.07, -2.62], "N263": [0.16, 4.92, -0.49], "N256": [-2.18, 4.46, -1.29], "Si222": [-0.58, 4.72, -2.06], "N239": [-1.4, 1.56, -4.77], "Si234": [-1.91, 0.05, -5.58], "N268": [-0.47, -5.37, -3.0], "Si213": [-1.02, 2.61, -6.12]}}, {"charge": "0", "net_spin_moment_mu_B": 1, "atoms": [{"atom": "O293", "bonds_angstrom": {"Si167": 1.613, "Al23": 1.816}, "bond_angles_degrees": [94.3], "iao_charge": -0.96}, {"atom": "Si167", "bonds_angstrom": {"O293": 1.613, "N259": 1.756, "N8": 1.772, "N248": 1.796}, "bond_angles_degrees": [93.3, 106.4, 109.5, 111.4, 111.8, 122.7], "iao_charge": 1.54, "iao_charge_in_the_clean_stack": 1.28}, {"atom": "N5", "bonds_angstrom": {"Al23": 1.877, "Ga21": 1.927, "Ga18": 1.937}, "bond_angles_degrees": [111.0, 121.7, 124.6], "iao_charge": -0.66, "iao_charge_in_the_clean_stack": -1.0}, {"atom": "Al23", "bonds_angstrom": {"O293": 1.816, "N11": 1.874, "N5": 1.877, "N8": 1.925}, "bond_angles_degrees": [82.4, 92.6, 113.3, 114.2, 116.8, 126.8], "iao_charge": 1.17, "iao_charge_in_the_clean_stack": 1.09}, {"atom": "N38", "bonds_angstrom": {"Al50": 1.866, "Al53": 1.871, "Al56": 1.872}, "bond_angles_degrees": [110.6, 111.1, 111.9], "iao_charge": -1.04, "iao_charge_in_the_clean_stack": -1.08}], "new_bonds_angstrom": {"Al23–O293": 1.82, "Si167–O293": 1.61}, "broken_bonds_angstrom": {"Al23–N38": 2.72}, "largest_move_of_a_host_atom_angstrom": {"within 5 Å": 0.81, "beyond": 0.04}, "hirshfeld_spins": {"N5": 0.69, "N38": 0.13}, "hyperfine_couplings_MHz": [{"atom": "Ga18", "isotope": "Ga-69", "isotropic": -100.5, "principal_values": [-104.0, -100.4, -97.1]}, {"atom": "Ga21", "isotope": "Ga-69", "isotropic": -98.9, "principal_values": [-102.1, -99.1, -95.5]}, {"atom": "N5", "isotope": "N-14", "isotropic": 28.1, "principal_values": [-9.0, -8.5, 101.9]}, {"atom": "N38", "isotope": "N-14", "isotropic": 19.5, "principal_values": [12.1, 12.2, 34.2]}], "localised_orbitals": [{"eV": 2.1, "spin": "down", "filling": 0.0, "share_on_the_near_atoms": 0.68, "largest_shares": {"N5": 0.64, "N38": 0.12}}], "included_correction_for_periodic_images_eV": 0.0}, {"charge": "−1", "net_spin_moment_mu_B": 0, "atoms": [{"atom": "O293", "bonds_angstrom": {"Si167": 1.651, "Si227": 1.697}, "bond_angles_degrees": [117.8], "iao_charge": -0.9}, {"atom": "Si167", "bonds_angstrom": {"O293": 1.651, "N259": 1.75, "N8": 1.757, "N248": 1.822}, "bond_angles_degrees": [102.6, 107.1, 109.5, 110.4, 110.6, 116.3], "iao_charge": 1.55, "iao_charge_in_the_clean_stack": 1.28}, {"atom": "Si227", "bonds_angstrom": {"O293": 1.697, "N271": 1.806, "N273": 1.821, "N288": 1.843}, "bond_angles_degrees": [93.5, 98.8, 111.4, 113.1, 115.3, 122.4], "iao_charge": 1.53, "iao_charge_in_the_clean_stack": 1.44}, {"atom": "N239", "bonds_angstrom": {"Si234": 1.645, "Si213": 1.665}, "bond_angles_degrees": [106.4], "iao_charge": -1.16, "iao_charge_in_the_clean_stack": -1.1}], "new_bonds_angstrom": {"Si167–O293": 1.65, "Si227–O293": 1.7}, "broken_bonds_angstrom": {"Si227–N239": 2.84}, "largest_move_of_a_host_atom_angstrom": {"within 5 Å": 0.94, "beyond": 0.16}, "included_correction_for_periodic_images_eV": 0.05}], "higher_forms_with_the_passivant": {"charge +1": {"r²SCAN": [{"eV_higher": 1.15, "net_spin_moment_mu_B": 0, "new_bonds_angstrom": {"Si167–O293": 1.63, "Si223–N250": 2.15, "Si227–O293": 1.76, "N273–N283": 1.52}, "broken_bonds_angstrom": {"Si189–N273": 3.33}}, {"eV_higher": 1.28, "net_spin_moment_mu_B": 0, "new_bonds_angstrom": {"Si167–O293": 1.67, "N273–O293": 1.52}, "broken_bonds_angstrom": {"Si189–N273": 3.18}}, {"eV_higher": 3.32, "net_spin_moment_mu_B": 0, "new_bonds_angstrom": {"N8–O293": 1.62, "Si167–O293": 1.63}, "broken_bonds_angstrom": {"N8–Ga20": 2.38}}]}, "charge 0": {"r²SCAN": [{"eV_higher": 0.23, "net_spin_moment_mu_B": 1, "new_bonds_angstrom": {"Si167–O293": 1.6}}, {"eV_higher": 1.16, "net_spin_moment_mu_B": 1, "new_bonds_angstrom": {"Si167–O293": 1.65, "Si223–N250": 2.19, "Si227–O293": 1.71, "N273–N283": 1.53}, "broken_bonds_angstrom": {"Si189–N273": 3.61, "Si227–N239": 2.46}}, {"eV_higher": 1.38, "net_spin_moment_mu_B": 1, "new_bonds_angstrom": {"Si167–O293": 1.67, "N273–O293": 1.52}, "broken_bonds_angstrom": {"Si189–N273": 3.39}}]}, "charge −1": {"r²SCAN": [{"eV_higher": 0.45, "net_spin_moment_mu_B": 0, "new_bonds_angstrom": {"Al23–O293": 1.83, "Si167–O293": 1.61}, "broken_bonds_angstrom": {"Al23–N38": 2.96}}, {"eV_higher": 0.48, "net_spin_moment_mu_B": 0, "new_bonds_angstrom": {"Si167–O293": 1.67, "Si227–N252": 1.87, "Si227–O293": 1.63}, "broken_bonds_angstrom": {"Si227–N239": 3.31, "Si227–N288": 3.45}}, {"eV_higher": 0.56, "net_spin_moment_mu_B": 0, "new_bonds_angstrom": {"H163–O293": 1.0, "Si167–O293": 1.62}, "broken_bonds_angstrom": {"N11–H163": 1.81}}, {"eV_higher": 0.63, "net_spin_moment_mu_B": 0, "new_bonds_angstrom": {"Si167–O293": 1.56}}, {"eV_higher": 0.98, "net_spin_moment_mu_B": 0, "new_bonds_angstrom": {"H163–N263": 1.04, "Si167–O293": 1.64, "Si227–O293": 1.68}, "broken_bonds_angstrom": {"N11–H163": 2.25, "Si227–N239": 2.83}}]}}, "charges_tried_and_not_held_with_the_passivant": {"r²SCAN": {"+2": "a hole lay in the stack's own filled states, wholly or in part"}}, "run_times": ["r²SCAN relaxation in our DFT code, 7 runs (291 to 292 atoms): 58 to 359 s each on 16 vCPUs (AMD EPYC, Intel Xeon).", "search of the defect's forms with the learned potential PET-MAD, 3 runs (291 to 292 atoms): 282 to 576 s each on 16 vCPUs (AMD EPYC, Intel Xeon).", "r²SCAN single point with a search for lower states in our DFT code, 4 runs (291 to 292 atoms): 137 to 439 s each on 16 vCPUs (AMD EPYC, Intel Xeon).", "r²SCAN rough single points on the proposed forms in our DFT code, 6 runs (291 to 292 atoms): 95 to 257 s each on 16 vCPUs (AMD EPYC 9755, Intel Xeon, Intel Xeon 6975P-C).", "HSE06 relaxation in our DFT code (292 atoms): 342 s on 16 vCPUs (AMD EPYC).", "HSE06 single point with a search for lower states in our DFT code, 4 runs (291 to 292 atoms): 37 to 44 s each on one H200.", "HSE06 relaxation in our DFT code, 3 runs (291 atoms): 22 to 30 s each on one H200.", "HISS single point with a search for lower states in our DFT code, 4 runs (291 to 292 atoms): 51 to 62 s each on one H200.", "TASK single point with a search for lower states in our DFT code, 4 runs (291 to 292 atoms): 134 to 349 s each on 16 vCPUs (AMD EPYC, Intel Xeon).", "r²SCAN relaxation in our DFT code, 23 runs (292 atoms): 12 to 33 s each on one H100.", "relaxations with a learned potential, and not DFT, 6 runs (292 atoms): 6 to 16 s each on one shared H100.", "r²SCAN single point with a search for lower states in our DFT code, 5 runs (292 atoms): 12 to 15 s each on one H100.", "HSE06 relaxation in our DFT code, 3 runs (292 atoms): 16 to 36 s each on one H100.", "HSE06 single point with a search for lower states in our DFT code, 3 runs (292 atoms): 37 to 45 s each on one H100.", "HISS single point with a search for lower states in our DFT code, 3 runs (292 atoms): 50 to 55 s each on one H100.", "TASK single point with a search for lower states in our DFT code, 3 runs (292 atoms): 13 to 16 s each on one H100."]}